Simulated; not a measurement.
{"formula": "FePdCu", "space_group": "C2/m", "property": "orbital make-up of the electronic states", "method": {"name": "r²SCAN, with Löwdin's projections of the states", "program": "our DFT code", "known_error": "In our tests on 61 crystals, our DFT code and VASP agreed within 0.05 eV on a centre and 1 point on a share nine times in ten, but another choice of orbitals often changes a share by 10 to 60% of itself, and typically moves a centre by 0.1 eV, or by 0.3 for an early metal's d and 0.7 for a metal's p."}, "notes": ["Our DFT code projects the states on free atoms' orbitals, made orthogonal by Löwdin's method, and our own script averages over energy, so counts and shares are approximate.", "A shell's centre is the mean energy of the middle 80% of its filled states, over all its element's atoms, and its marks are the means around their 10% and 90% points. Its count includes its share of the bonds, so a formally empty shell has one too.", "Energies are from the Fermi level, and states are counted down to −12 eV. A shell may have gaps between its marks, so its centre is a mean and needn't be a level. Weight in a distant band can pull a mark far out, and the centre too.", "Densities of states are of both spins, and are converged to about 5%, except beside narrow peaks and in dips. Those at the Fermi level are averaged over about 0.1 eV, so beside a steep edge they take in its tail.", "The rest of the states lies in shells that aren't named, such as most elements' outer s, or in no orbital, as between the atoms. Most metals' empty p shells aren't projected on, so their neighbours' counts and shares take in part of that weight.", "The remaining notes are on the crystal's structure and ground state.", "r²SCAN puts the magnetic metals Cr, Fe and Co too low in energy beside many of their compounds, so one that has been made can seem unstable, most of all where that element is among its competing phases.", "r²SCAN can give a metal moments that are too large, or that the real one lacks, and can choose the wrong order."], "values": {"filled_shells": {"Fe 3d": {"electrons_per_atom": 6.6, "centre_eV": -3.34, "lower_mark_eV": -5.3, "upper_mark_eV": -0.9}, "Pd 4d": {"electrons_per_atom": 9.4, "centre_eV": -3.4, "lower_mark_eV": -5.4, "upper_mark_eV": -1.4}, "Cu 3d": {"electrons_per_atom": 9.7, "centre_eV": -3.02, "lower_mark_eV": -4.6, "upper_mark_eV": -1.8}}, "states_at_the_fermi_level_per_eV_per_atom": 0.47, "mean_states_per_eV_per_atom_in_ranges_from_the_fermi_level": {"−1.5 to 0 eV": 0.72, "−0.3 to 0 eV": 0.52, "0 to 0.3 eV": 0.47, "0 to 1.5 eV": 0.77}, "shares_at_the_fermi_level_percent": {"Fe 3d": 47, "Pd 4d": 15, "Cu 3d": 8, "the rest": 29}, "states_at_the_fermi_level_per_eV_per_atom_of_its_element": {"Fe 3d": 0.67, "Pd 4d": 0.2, "Cu 3d": 0.12}}, "structure": {"cell": {"a": 8.469, "b": 3.727, "c": 5.248, "beta": 110.02}, "sites": [["Fe", "4i", 0.0008, 0, 0.2581], ["Pd", "4i", 0.3315, 0, 0.9023], ["Cu", "4i", 0.3386, 0, 0.4184]], "relaxed_in": "r²SCAN", "starting_structure": "a calculated one from the Alexandria database"}, "ground_state": {"method": "r²SCAN", "program": "our DFT code", "energy_above_hull_meV_per_atom": 73, "magnetic_order": "ferromagnetic"}, "notes_on_the_results": {"notes": ["Within 1.5 eV of the Fermi level the density of states, per eV and atom and averaged over about 0.1 eV, is highest (2.02) at the lower end of that range. Within 1.5 eV of the Fermi level it is lowest (0.47) at the Fermi level."]}, "run_times": {"this_property": ["Our DFT code, r²SCAN single point with density of states (6 atoms, 847 k-points, 4,693-point k-mesh for the density of states, spin-polarised): 92 s on 16 vCPUs (AMD EPYC)."]}}